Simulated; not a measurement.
{"fragment": "I", "formula": "I", "covered_by": "F*, 25 in the cell, or 16.3 a nm²", "face": "NbSi₂(10-12)", "about": "Part of a network of reactions for the thermal atomic layer deposition of NbSi2 on itself. The slab was cut from the crystal at rev-vdW-DF2's lattice (a = 4.810, c = 6.607 Å), and is 7.6 Å thick, with its lowest 52% of atoms held and Si outermost. In rev-vdW-DF2 it had the lowest surface energy, by only 1 to 3%, of 24 endings of 6 low-index faces that aren't polar, each in its smallest cell, at chemical potentials midway between those of the film's equilibria with its two neighbouring solids. In rev-vdW-DF2's tests of this slab with Cl, CO and an adatom, a finer k-mesh than the energies' moved an energy of adsorption by up to 0.006 eV (0.5%), a wider cell (where the site was the same) by 0.01 eV (1.0%), and more held layers by 0.03 eV (2.5%), where the percentages are of those energies' mean size.", "method": "Plane-wave PAW DFT in our DFT code. rev-vdW-DF2 made the structures and vibrations, from starts that learned potentials proposed, and r²SCAN+rVV10, optB88-vdW and RPBE are single points on those structures. optB88-vdW is close kin to rev-vdW-DF2, so their agreement shows little. RPBE has no dispersion, so it binds large fragments too weakly, to the slab and to each other. A star marks what is adsorbed. Energies are electronic, with no zero-point energy unless they say so. PET-MAD ran with D3 dispersion. The slab is Nb27Si60, with its lowest 45 atoms held, in a cell of 1.53 nm² by 22.5 Å, with a dipole correction. Its k-mesh is 2×2 shifted for structures and 3×3 shifted for energies, which are extrapolated from a Gaussian smearing of 0.2 eV. Each energy had a search for lower electronic states. rev-vdW-DF2's also tested for a magnet, and the other methods have spin only where it found one. In a bond or a structure the slab's atoms are marked (s) and the layer's (l), and z is from the slab's highest atom under the layer alone. Atoms count as bonded within 1.22 times the sum of their covalent radii plus 0.1 Å, and hollows of different stacking aren't told apart. Wavenumbers are with the slab held still, so by the reduced mass the stretch of a bond to one of its atoms is too low, by up to about half where that atom is much the lighter. The layer is held still too, so the stretch of a heavy atom's bond to one of its light atoms can be several times too low. The layer's copies are spectators, and whatever the equation names is added to them. Every structure has that same count, which stay whole on the slab but are arranged anew, and its energy is taken against the layer alone, as its own search arranged it, which needn't be the lowest way. What is added can squeeze the spectators into the rest of a small cell, which can cost more than on a wide face at this coverage. Only a metal atom that is added, bare or in a complex, may bond to spectators, and not if one of its ligands is their like. Any other bond to one counts as another species, and so as another step. Whether such a layer would form, or last at a process's temperature, isn't tested here.", "the_layer_alone_in_rev-vdW-DF2": {"copies_by_their_bonds": {"F to 1 Si": 13, "F to 1 Nb and 1 Si": 10, "F to 2 Nb and 1 Si": 2}, "copies_under_a_slab_atom": 3, "it_rebuilds_the_face": "It moves atoms of the slab by up to about 1.6 Å."}, "known_errors": ["Against 9 binding energies of H, O and small molecules on Ru, Rh and Ir, derived from measurements, the mean absolute error was 0.33 eV (29% of the mean size) in rev-vdW-DF2, 0.49 (43%) in r²SCAN+rVV10, 0.33 (29%) in optB88-vdW and 0.29 (25%) in RPBE. In rev-vdW-DF2, all of them were too strong. RPBE's error is mostly that of NH₃ and two alkanes, which it binds too weakly or not at all. In rev-vdW-DF2, 7 differences between them of over 0.2 eV (0.61 on average) were 25% off, and 100% had the right sign. So rev-vdW-DF2 missed our pass mark (0.2 eV and 25%, with differences under 50% off and 85% right in sign). Trends between faces are barely tested. No measured case had a halogen, a precursor or a large ligand, or was on Mo or a compound.", "That check is of clean faces. Among spectators only two values were checked, water's binding among O on Ru and CO's barrier to burning among O on Rh (with 0.44 of a layer, against the measured 0.5), and the mean absolute error was 0.18 eV (20% of the mean size) in rev-vdW-DF2, 0.33 (37%) in r²SCAN+rVV10, 0.18 (21%) in optB88-vdW and 0.27 (30%) in RPBE. These are too few for a pass.", "A lower arrangement may exist. A fragment that is no step's reactant has seldom had such a start.", "Of 161 random states and tops on covered faces, a search twice as long from another seed found one lower by over 0.1 eV for 29 (18%), by 1.12 eV at most, and only a higher one for 25. It found one for 1 of the 2 that had none.", "In 14 random cases with no spin in the narrower cells, VASP's r²SCAN+rVV10 gave the saddles' heights over their two ends within 0.008 eV of this program's on average (1.0% of their mean size), and 0.04 eV at worst."], "search": "The learned potential PET-MAD relaxed 118 starts, and then 64 changes to the lowest. Some were set aside, as one of the slab's atoms left its site (30 starts). Another learned potential relaxed the lowest again. DFT relaxed 4 of the proposed structures.", "reaction": "I(g) → I*", "its_energy_eV": {"covered": {"rev-vdW-DF2": -1.54, "r²SCAN+rVV10": -1.46, "optB88-vdW": -1.64, "RPBE": -0.7, "range": "0.94 eV, 70% of their mean size (0.18 eV without RPBE)", "signs": "agree"}, "clean": {"rev-vdW-DF2": -2.82, "r²SCAN+rVV10": -2.89, "optB88-vdW": -2.77, "RPBE": -2.25}}, "rise_from_the_clean_face_eV": {"rev-vdW-DF2": 1.28, "r²SCAN+rVV10": 1.43, "optB88-vdW": 1.13, "RPBE": 1.55, "range": "0.42 eV, 31% of their mean size (0.30 eV without RPBE)", "signs": "agree"}, "in_rev-vdW-DF2": {"bonded": "I to 1 Si", "bonded_on_the_clean_face": "I to 1 Nb and 1 Si", "bonds_to_the_slab_Å": {"I1–Si(s)": [2.46]}, "bader_charge_e": -0.27, "work_function_eV": {"the_layer_alone": 6.32, "with_it": 6.35}, "to_the_nearest_spectators_Å": ["I1–F(l) 3.22", "I1–F(l) 3.26", "I1–F(l) 3.60"], "structure_Å": "I1 0.00 0.00 1.29; Si(s) 0.12 -0.02 -1.16; F(l) 2.56 -1.89 0.80; F(l) -0.17 3.02 0.08; F(l) -3.36 -0.24 0.00"}, "notes_on_the_results": {"doubts": ["I*, with the layer, moves an atom of the slab by about 1.63 Å, so it doesn't simply lie on the face as that was cut."]}, "run_times": ["a search for a fragment's layers with the learned potential PET-MAD (123 atoms): 4,929 s on 16 vCPUs (AMD EPYC).", "anneals by molecular dynamics, and relaxations with a learned potential, and not DFT (112 atoms): 161 s on one shared H100.", "relaxations with a learned potential, and not DFT, 2 runs (112 to 113 atoms): 1 to 2 s each on one shared H100.", "rev-vdW-DF2 relaxation of a slab in our DFT code, 9 runs (112 to 113 atoms): 68 to 326 s each on 16 vCPUs (AMD EPYC, Intel Xeon).", "rev-vdW-DF2 single point on a slab in our DFT code, with a search for lower electronic states, 3 runs (112 to 113 atoms): 61 to 662 s each on 16 vCPUs (AMD EPYC, Intel Xeon).", "a search for a fragment's poses with the learned potential PET-MAD (88 atoms): 99 s on 16 vCPUs (AMD EPYC).", "a search for a fragment's poses among spectators with the learned potential PET-MAD (113 atoms): 1,098 s on 16 vCPUs (AMD EPYC).", "r²SCAN+rVV10 single point on a slab in our DFT code, with a search for lower electronic states, 2 runs (112 to 113 atoms): 179 to 511 s each on 16 vCPUs (AMD EPYC, Intel Xeon).", "optB88-vdW single point on a slab in our DFT code, with a search for lower electronic states, 2 runs (112 to 113 atoms): 34 to 76 s each on 16 vCPUs (AMD EPYC, Intel Xeon).", "RPBE single point on a slab in our DFT code, with a search for lower electronic states, 2 runs (112 to 113 atoms): 45 to 123 s each on 16 vCPUs (AMD EPYC, Intel Xeon).", "rev-vdW-DF2 force constants of an adsorbate by finite differences in our DFT code (113 atoms): 241 s on 16 vCPUs (Intel Xeon)."]}